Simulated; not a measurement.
{"step": "BH2N(C(CH3)(NCH3))(CH3)* → BHN(C(CH3)(NCH3))(CH3)* + H*", "face": "Co(0001)", "about": "Part of a network of reactions for the thermal atomic layer deposition of Co on itself. The slab was cut from the crystal at rev-vdW-DF2's lattice (a = 2.478, c = 4.003 Å), and is 6.0 Å thick, with its lowest 50% of atoms held. It's a magnet in rev-vdW-DF2, with up to 1.7 μB on an atom, and the learned potentials that proposed its structures take no spin. In rev-vdW-DF2's tests of this slab with Cl, CO and an adatom, a finer k-mesh than the energies' moved an energy of adsorption by up to 0.02 eV (1.2%), a wider cell (where the site was the same) by 0.01 eV (0.7%), and more held layers by 0.02 eV (0.9%), where the percentages are of those energies' mean size. r²SCAN+rVV10 makes the clean slab a stronger magnet than rev-vdW-DF2 does (1.80 μB an atom against 1.67), and can stand apart on it: counted from CH₄ and H₂, it puts a C atom 0.67 eV higher, against at most 0.13 on the pure metals without spin.", "method": "Plane-wave PAW DFT in our DFT code. rev-vdW-DF2 made the structures and vibrations, from starts that learned potentials proposed, and r²SCAN+rVV10, optB88-vdW and RPBE are single points on those structures. optB88-vdW is close kin to rev-vdW-DF2, so their agreement shows little, and RPBE has no dispersion, so it binds large fragments too weakly. A star marks what is adsorbed. Each fragment is alone in its cell on a clean face, where a film that grows is crowded and rough. Energies are electronic, with no zero-point energy unless they say so. The slab is Co64, with its lowest 32 atoms held, in a cell of 0.85 nm² by 22.5 Å, with a dipole correction. Its k-mesh is 2×2 shifted for structures and 3×3 shifted for energies, which are extrapolated from a Gaussian smearing of 0.2 eV. Each energy had a search for lower electronic states. rev-vdW-DF2's also tested for a magnet, and the other methods have spin only where it found one. Wavenumbers are with the slab held still, so by the reduced mass the stretch of a bond to one of its atoms is too low, by up to about half where that atom is much the lighter. Reactants and products are each at their lowest found, and apart, from runs that aren't among those timed here. Free molecules and solids were relaxed in rev-vdW-DF2 too, in cells and meshes of their own, and each method has one cutoff for them and the slab. Atoms count as bonded within 1.22 times the sum of their covalent radii plus 0.1 Å, and hollows of different stacking aren't told apart.", "search": "The learned potential PET-MAD began 18 scans and 40 guesses with the bonds half made, and refined the lowest, which it also tried at 24 other places. Another learned potential climbed from 32 copies of the lowest tops. DFT tried 4 of the lowest paths, and a lower one may exist. Moves between sites and conformers are taken to be faster than the step. One calculator jumped between all these structures, which is the likely cause of any warning on its trajectory's energy.", "known_errors": ["Against 15 barriers of small molecules on Ru, Rh, Ir and NiAl, derived from measurements (three are those of functionals that match molecular beams, one of them RPBE), the mean absolute error was 0.41 eV (46% of the mean size) in rev-vdW-DF2, 0.50 (55%) in r²SCAN+rVV10, 0.35 (39%) in optB88-vdW and 0.16 (18%) in RPBE. On average rev-vdW-DF2 put the 7 from the gas 0.56 eV (77%) too low, the 5 splittings on the surface 0.29 eV (31%) too low and the 3 recombinations 0.28 eV (22%) too high. In rev-vdW-DF2, 29 differences between them of over 0.2 eV (0.87 on average) were 58% off, and 86% had the right sign. So rev-vdW-DF2 missed our pass mark (0.2 eV and 25%, with differences under 50% off and 85% right in sign). RPBE met it. Trends between faces are barely tested. No measured case had a halogen, a precursor or a large ligand, or was on Mo or a silicide.", "A random 162 steps were searched again on PET-MAD alone, about three times as hard and from another seed. In rev-vdW-DF2 its top was over 0.1 eV lower (about 14% of a typical barrier) in 24, and that much higher in 11. Only 10 of the lower ones were converged saddles that lead to the products, and those were at most 0.5 eV lower.", "As a test of the program alone, VASP made r²SCAN+rVV10 single points on the same structures for 1099 steps of smaller fragments without spin. Its barriers differed from our DFT code's by a mean 0.004 eV (0.6% of their mean size), and by at most 0.03."], "outcome": "The top is a saddle that was converged on DFT's forces, with a negative curvature along its mode. DFT relaxations from its two sides gave the structures before and after it. Those could stop at 0.05 eV/Å, so either may be a shelf and no true minimum.", "top_above_the_reactants_eV": {"rev-vdW-DF2": 0.28, "r²SCAN+rVV10": 0.49, "optB88-vdW": 0.38, "RPBE": 0.63, "range": "0.35 eV, 79% of their mean size (0.21 eV without RPBE)"}, "top_above_the_free_molecule_eV": {"rev-vdW-DF2": -2.11, "r²SCAN+rVV10": -2.24, "optB88-vdW": -1.95, "RPBE": 0.09, "range": "2.33 eV, 146% of their mean size (0.29 eV without RPBE)", "signs": "differ, but only by RPBE's"}, "reaction_energy_eV": {"rev-vdW-DF2": 0.02, "r²SCAN+rVV10": 0.35, "optB88-vdW": 0.13, "RPBE": 0.43, "range": "0.41 eV, 176% of their mean size (0.33 eV without RPBE)", "signs": "too near zero to tell"}, "rates": {"about": "By transition-state theory, at kT/h over the highest in free energy of the top and the two sides, with no tunnelling, diffusion or count of equivalent paths. Where two fragments meet, a constant is per site, and is to be multiplied by both coverages. The adsorbate's atoms vibrate harmonically on a rigid slab, with imaginary modes and those under 50 cm⁻¹ raised to that, which understates the entropy of what is loosely bound.", "°C": [200, 300, 400], "forward": {"rev-vdW-DF2_zero_point_change_to_the_top_eV": -0.14, "rev-vdW-DF2_prefactor_over_the_top_at_300_°C_per_s": "5.3e+12", "log10_rate_constant_per_s": {"rev-vdW-DF2": [11.2, 11.5, 11.8], "r²SCAN+rVV10": [8.9, 9.7, 10.2], "optB88-vdW": [10.1, 10.6, 11.0], "RPBE": [7.4, 8.4, 9.1], "range": [3.8, 3.1, 2.7], "range_without_RPBE": [2.3, 1.8, 1.6]}}, "backward": {"rev-vdW-DF2_zero_point_change_to_the_top_eV": -0.04, "rev-vdW-DF2_prefactor_over_the_top_at_300_°C_per_s": "3.2e+13", "log10_rate_constant_per_s": {"rev-vdW-DF2": [11.0, 11.5, 11.9], "r²SCAN+rVV10": [12.3, 12.6, 12.8], "optB88-vdW": [11.1, 11.6, 11.9], "RPBE": [11.7, 12.1, 12.4], "range": [1.3, 1.1, 0.9], "range_without_RPBE": [1.3, 1.1, 0.9]}}, "from_the_gas": {"about": "Of an ideal gas that is trapped at every collision, and then either leaves or takes this step, on 15 sites a nm².", "collisions_per_site_and_s_at_10_Pa": [8200.0, 7400.0, 6800.0], "log10_chance_per_collision": {"rev-vdW-DF2": [0.0, 0.0, 0.0], "r²SCAN+rVV10": [0.0, 0.0, 0.0], "optB88-vdW": [0.0, 0.0, 0.0], "RPBE": [-6.8, -6.7, -6.6], "range": [6.8, 6.7, 6.6], "range_without_RPBE": [0.0, 0.0, 0.0]}}}, "in_rev-vdW-DF2": {"apart": {"BH2N(C(CH3)(NCH3))(CH3)*": "B to 3 Co; H to 1 Co (×2); N to 1 Co (×2)", "BHN(C(CH3)(NCH3))(CH3)*": "B to 3 Co; H to 1 Co; N to 1 Co; C to 1 Co; N to 2 Co", "H*": "H to 3 Co"}, "along_the_path": {"before": {"eV_against_the_top_on_the_structures_mesh": -0.25, "parting_B1–H2_Å": 1.31, "bonded": "B to 3 Co; H to 1 Co (×2); N to 1 Co; C to 1 Co; N to 2 Co"}, "top": {"eV_against_the_top_on_the_structures_mesh": 0.0, "parting_B1–H2_Å": 1.86, "bonded": "B to 3 Co; H to 1 Co (×2); N to 1 Co; C to 1 Co; N to 2 Co"}, "after": {"eV_against_the_top_on_the_structures_mesh": -0.16, "parting_B1–H2_Å": 2.5, "bonded": "B to 3 Co; H to 3 Co; H to 1 Co; N to 1 Co; C to 1 Co; N to 2 Co"}}, "at_the_top": {"bonds_to_the_slab_Å": {"B1–Co(s)": [1.97, 2.0, 2.1], "H2–Co(s)": [1.55], "H3–Co(s)": [1.74], "N4–Co(s)": [2.09], "C9–Co(s)": [2.0], "N14–Co(s)": [2.01, 2.08]}, "own_bonds_Å": {"B1–H3": 1.29, "B1–N4": 1.46, "N4–C5": 1.48, "N4–C9": 1.46, "C9–C10": 1.51, "C9–N14": 1.39, "N14–C15": 1.48}, "bader_charge_e": -0.68, "bader_charges_e": {"B1": 1.07, "N4": -1.36, "C5": 0.3, "C9": 0.59, "C10": 0.02, "N14": -1.05, "C15": 0.29}, "work_function_eV": {"clean": 5.21, "with_it": 3.72}, "d_band_centre_of_the_bonded_atoms_when_clean_eV": -1.39, "moment_of_the_cell_μB": {"clean": 106.89, "with_it": 104.51}, "largest_move_of_a_slab_atom_Å": 0.21, "wavenumbers_cm-1": "657i 88 113 130 137 160 209 224 238 250 253 284 330 344 353 421 497 499 569 611 698 729 864 961 997 1013 1053 1063 1074 1099 1117 1187 1247 1270 1345 1382 1385 1407 1413 1423 1427 1438 1444 1679 1939 2895 2901 2920 2961 2982 2994 3000 3028 3037", "structure_Å": "B1 0.00 0.00 1.39; H2 1.24 -1.39 1.33; H3 -1.08 -0.59 1.76; N4 0.34 1.26 2.04; C5 -0.49 1.90 3.08; H6 -0.38 2.99 3.01; H7 -0.19 1.56 4.08; H8 -1.54 1.64 2.90; C9 1.76 1.60 2.07; C10 2.54 0.89 3.16; H11 2.28 1.29 4.16; H12 3.62 1.00 3.02; H13 2.30 -0.18 3.14; N14 2.04 2.92 1.75; C15 2.94 3.65 2.67; H16 3.92 3.16 2.80; H17 2.45 3.73 3.65; H18 3.11 4.66 2.28; Co(s) -1.34 -0.60 0.03; Co(s) -0.07 1.59 0.02; Co(s) 1.25 -0.61 0.00; Co(s) 2.48 1.60 0.21; Co(s) 1.20 3.75 0.13"}}, "notes": ["No barrier was sought between the gas and its adsorbed state."], "run_times": ["a search for a fragment's poses with the learned potential PET-MAD (82 atoms): 565 s on 16 vCPUs (AMD EPYC).", "a search for a step's saddles with the learned potential PET-MAD (82 atoms): 420 s on 16 vCPUs (AMD EPYC).", "rev-vdW-DF2 search for a saddle and its ends in our DFT code, with the learned potential PET-MAD choosing the steps, 2 runs (82 atoms): 787 to 1,140 s each on 16 vCPUs (AMD EPYC, Intel Xeon).", "rev-vdW-DF2 relaxation of a slab in our DFT code (64 atoms): 82 s on 16 vCPUs (Intel Xeon).", "rev-vdW-DF2 single point on a slab in our DFT code, with a search for lower electronic states, 3 runs (64 to 82 atoms): 138 to 294 s each on 16 vCPUs (AMD EPYC, Intel Xeon).", "r²SCAN+rVV10 single point on a slab in our DFT code, with a search for lower electronic states, 2 runs (64 to 82 atoms): 241 to 512 s each on 16 vCPUs (AMD EPYC).", "optB88-vdW single point on a slab in our DFT code, with a search for lower electronic states, 2 runs (64 to 82 atoms): 212 to 277 s each on 16 vCPUs (AMD EPYC, Intel Xeon).", "RPBE single point on a slab in our DFT code, with a search for lower electronic states, 2 runs (64 to 82 atoms): 124 to 200 s each on 16 vCPUs (AMD EPYC, Intel Xeon).", "searches for saddles and their ends with a learned potential, and not DFT (82 atoms): 21 s on one shared H100.", "rev-vdW-DF2 force constants of an adsorbate by finite differences in our DFT code, 3 runs (82 atoms): 588 to 1,684 s each on 16 vCPUs (AMD EPYC, Intel Xeon)."]}